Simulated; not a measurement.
{"formula": "Sc5ZrAu6", "space_group": "Immm", "property": "electric field gradients and quadrupole couplings", "method": {"name": "r²SCAN", "program": "dft", "known_error": "These runs use the DFT code's usual PAW data, as the ground state did."}, "notes": ["The gradients are for atoms at rest. Vzz is the tensor's principal value of largest size. A coupling is the size of eQVzz/h, for the isotope's tabulated quadrupole moment Q (Stone, IAEA, INDC(NDS)-0833, 2021). A site's number counts its element's sites in the structure's order.", "Spin–orbit coupling is left out, which can move the gradients at and beside Au. In our tests it moved some heavy elements' by next to nothing, and Bi's in Bi₂Se₃ by over half.", "The gradients are those of the magnetic state, whose order, uneven filling of the orbitals or slight distortion can give a site a gradient or an asymmetry that the structure's symmetry forbids. Where it makes a site's atoms differ, the largest is given. An NQR line leaves out the hyperfine field of that order, which would split it.", "The remaining notes are on the crystal's structure and ground state.", "r²SCAN can give a metal moments that are too large, or that the real one lacks, and can choose the wrong order."], "caution": "Some of these results are doubtful; see the notes after them.", "values": {"sites": {"Sc1": {"Vzz_1e21_V_per_m2": -1.66, "asymmetry": 0.16, "isotope": "45Sc", "quadrupole_coupling_size_MHz": 8.85, "highest_NQR_line_MHz": 1.89}, "Sc2": {"Vzz_1e21_V_per_m2": -1.1, "asymmetry": 0.58, "isotope": "45Sc", "quadrupole_coupling_size_MHz": 5.85, "highest_NQR_line_MHz": 1.21}, "Sc3": {"Vzz_1e21_V_per_m2": -0.8, "asymmetry": 0.24, "isotope": "45Sc", "quadrupole_coupling_size_MHz": 4.27, "highest_NQR_line_MHz": 0.909}, "Zr": {"Vzz_1e21_V_per_m2": -2.15, "asymmetry": 0.25, "isotope": "91Zr", "quadrupole_coupling_size_MHz": 9.13, "highest_NQR_line_MHz": 2.71}, "Au1": {"Vzz_1e21_V_per_m2": -18.5, "asymmetry": 0.44, "Vzz_axis": "along b (towards a neighbouring Au)", "isotope": "197Au", "quadrupole_coupling_size_MHz": 245, "highest_NQR_line_MHz": 126}, "Au2": {"Vzz_1e21_V_per_m2": -9.42, "asymmetry": 0.15, "Vzz_axis": "at 61° to its shortest bond (to Sc)", "isotope": "197Au", "quadrupole_coupling_size_MHz": 125, "highest_NQR_line_MHz": 62.5}}}, "structure": {"cell": {"a": 4.735, "b": 7.024, "c": 14.01}, "sites": [["Sc", "2a", 0, 0, 0], ["Sc", "4i", 0, 0, 0.3462], ["Sc", "4j", 0.5, 0, 0.1749], ["Zr", "2d", 0.5, 0, 0.5], ["Au", "4h", 0, 0.2815, 0.5], ["Au", "8l", 0, 0.2306, 0.1698]], "relaxed_in": "r²SCAN", "starting_structure": "a calculated one from the Alexandria database"}, "ground_state": {"method": "r²SCAN", "program": "dft", "energy_above_hull_meV_per_atom": 25, "magnetic_order": "antiferromagnetic", "kind_of_order_is_decided_in_this_method": false}, "notes_on_the_results": {"notes": ["By Löwdin's projections in the DFT code, Au1's d orbitals hold 9.58 electrons, and dxy + dx²−y² − (dxz + dyz)/2 − dz² is +0.03, with z along the axis of Vzz; Au2's d orbitals hold 9.59 electrons, and dxy + dx²−y² − (dxz + dyz)/2 − dz² is +0.01, with z along the axis of Vzz. These counts move charge from anions to cations, so they compare only between sites with like neighbours, and to about 0.03 electron. A positive imbalance makes Vzz more positive, but uneven p orbitals, which aren't counted, often outweigh it.", "The gradient at Au1 and Au2 is less sure than the known error says. Those of linear gold(I) were 11 to 38% too small, and those of square-planar gold(III) up to 1.9 mm/s off, most of all where the measured one is near zero.", "At Sc1, Sc2, Sc3 and Zr, a coarser mesh of k-points may change the gradient by up to a quarter, or by 0.04 × 10²¹ V/m² where it is small.", "The remaining notes are on the crystal's structure and ground state.", "The magnetic order is undecided, since the lowest states are too close to rank with confidence."]}, "run_times": {"this_property": ["r²SCAN single point with electric field gradients (24 atoms, 432 k-points, spin-polarised): 4.5 min on 16 vCPUs (Intel Xeon).", "r²SCAN single point with electric field gradients on a coarser k-mesh as a check, 3 runs (24 atoms, 240 k-points, spin-polarised): 3.0 to 5.1 min each on 16 vCPUs (Intel Xeon), summing to 12 min.", "r²SCAN search for the lowest filling of the orbitals with electric field gradients on a coarser k-mesh as a check (24 atoms, 240 k-points, spin-polarised): 4.9 min on 16 vCPUs (Intel Xeon).", "r²SCAN single point (24 atoms, 240 k-points, spin-polarised): 4.2 min on 16 vCPUs (Intel Xeon).", "Together these used 6.7 vCPU-hours."]}}